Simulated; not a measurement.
{"material": "TaN on diamond(001)", "family": "contacts to diamond", "design": {"semiconductor": "diamond", "face": "(001)", "contact": "TaN", "termination": null}, "name": "TaN on diamond(001)", "semiconductor": "diamond", "semiconductor_face": "(001)", "contact": "TaN", "contact_structure": "rock salt", "contact_space_group": "Fm-3m", "spin": "none, so any magnetic order is left out", "terminating_element": null, "segregated_element": null, "method": "Periodic cells of alternating semiconductor and contact, each with two interfaces and its own orientation of the contact, which takes the strain. The learned potential PET-MAD chose each cell's endings and arrangement. Our DFT code then relaxed all but the semiconductor's middle in r²SCAN (PAW, 480 eV). A barrier joins r²SCAN's Fermi level to the bulk's HSE06 band edges through the electrostatic potential in that middle, with spin–orbit coupling in the valence edge. It and the interface energy are means of the cell's two interfaces. The interface energy is against the bulk semiconductor and a bulk supercell of the strained contact that is free to distort, at the chemical potentials given, which are in the middle of any range that is left free, and against the pure element for any added atoms. That supercell has the area in which the cell was searched, and is at least 8 Å thick. The interface energy with no reservoir has each cell at the potentials that favour it least, of those that the two crystals allow. A relaxation has settled once its forces are under 0.12 eV/Å and the next step promises under 0.03 eV, or once they are under 0.35 eV/Å and two steps have gained under 0.03 eV.", "check_against_measurements": {"summary": "This method failed its comparison with measurements on such contacts. Against published hole barriers of 38 contacts on bare or terminated diamond, it was 0.62 eV off (root mean square), and 0.31 eV too high on average. The difference between two contacts or terminations was 0.66 eV off, which ties with the 0.67 eV of predicting none. Compounds and interface energies are unchecked. That comparison came before terminated faces were made to keep their order, and a rerun of most of those cases was no better. The calculated gap is 5.30 eV, against a measured 5.47 (as quoted by Baumann and Nemanich, Journal of Applied Physics 83, 2072, 1998). So these values are this method's, and aren't known to be a real contact's.", "properties": {}}, "notes": ["every interface is clean and at 0 K; the search lets the outer 3 to 4 Å of each crystal mix, which for a reactive metal can take up most or all of the contact, as that may be only 11 Å thick", "the search is short and can miss the lowest arrangement, and the barriers have no image lowering or band bending", "the k-mesh is shifted to leave out the zone's centre, so states at a band's very edge aren't sampled; a negative barrier means that the Fermi level lies in the band, and its size is rough", "VASP supplied the band edges' small steps from the k-mesh to the true extrema, and the spin–orbit shift"], "electron_barrier_eV": 4.23, "hole_barrier_eV": 1.06, "hse06_band_gap_eV": 5.3, "interface_energy_J_per_m2": 3.67, "interface_energy_with_no_reservoir_J_per_m2": 3.92, "values_are": "means over the cells", "cells_without_a_result": 0, "barrier_standard_error_eV": 0.24, "barrier_standard_error_is": "from these cells' scatter", "chemical_potentials_against_the_elements_eV": {"C": 0.0, "Ta": -0.96, "N": -0.96}, "cells": [{"contact_face": "(111)", "contact_strains_percent": [-2.8, -6.5], "area_angstrom2": 38.0, "formula": "C126N25Ta26", "electron_barrier_eV": 3.99, "hole_barrier_eV": 1.31, "interface_energy_J_per_m2": 3.3, "k_mesh": [6, 4, 1], "largest_force_eV_per_angstrom": 0.257, "relaxation_settled": true, "thickest_mixed_layer_angstrom": 0.0, "contact_atoms": 51, "contact_atoms_over_3.6_angstrom_from_the_semiconductors": 35, "structure_from_the_learned_potential": {"lattice_angstrom": [[-5.035, 0.0, 0.0], [-2.518, -7.553, 0.0], [1.983, 2.326, 34.202]], "species": ["Ta", "Ta", "Ta", "Ta", "Ta", "N", "N", "N", "N", "N", "Ta", "Ta", "Ta", "C", "C", "C", "C", "C", "C", "C", "C", "C", "C", "C", "C", "C", "C", "C", "C", "C", "C", "C", "C", "C", "C", "C", "C", "C", "C", "C", "C", "C", "C", "C", "C", "C", "C", "C", "C", "C", "C", "C", "C", "C", "C", "C", "C", "C", "C", "C", "C", "C", "C", "C", "C", "C", "C", "C", "C", "C", "C", "C", "C", "C", "C", "C", "C", "C", "C", "C", "C", "C", "C", "C", "C", "C", "C", "C", "C", "C", "C", "C", "C", "C", "C", "C", "C", "C", "C", "C", "C", "C", "C", "C", "C", "C", "C", "C", "C", "C", "C", "C", "C", "C", "C", "C", "C", "C", "C", "C", "C", "C", "C", "C", "C", "C", "C", "C", "C", "C", "C", "C", "C", "C", "C", "C", "C", "C", "C", "Ta", "Ta", "Ta", "N", "N", "N", "N", "N", "Ta", "Ta", "Ta", "Ta", "Ta", "N", "N", "N", "N", "N", "Ta", "Ta", "Ta", "Ta", "Ta", "N", "N", "N", "N", "N", "Ta", "Ta", "Ta", "Ta", "Ta", "N", "N", "N", "N", "N"], "cartesian_positions_angstrom": [[-3.595, -7.492, -12.178], [-3.47, -1.423, -12.064], [-6.002, -6.105, -12.087], [-3.637, -4.558, -11.998], [-1.147, -3.008, -11.993], [-4.401, -2.963, -10.892], [-1.883, -4.572, -10.865], [-6.982, -7.543, -10.753], [-1.759, -1.532, -10.704], [-4.308, -5.969, -10.669], [-5.033, -7.54, -9.667], [-5.014, -1.774, -9.303], [-2.503, -5.778, -9.296], [-3.728, -7.554, -8.052], [-6.363, -7.561, -8.05], [-1.229, -2.977, -7.948], [-3.753, -4.582, -7.948], [-3.762, -2.968, -7.954], [-6.288, -4.594, -7.939], [-5.047, -7.561, -7.186], [-2.531, -7.558, -7.165], [-5.022, -4.952, -7.154], [-2.502, -2.624, -7.153], [-5.014, -2.616, -7.092], [-2.511, -4.952, -7.087], [-5.041, -6.268, -6.299], [-2.509, -1.303, -6.302], [-5.036, -1.296, -6.245], [-2.527, -6.27, -6.244], [-5.013, -3.802, -6.141], [-2.499, -3.768, -6.137], [-1.259, -1.271, -5.366], [-6.296, -6.289, -5.376], [-3.766, -1.27, -5.373], [-3.787, -6.282, -5.376], [-3.76, -3.781, -5.288], [-6.276, -3.781, -5.286], [-1.268, 0.003, -4.475], [-3.773, 0.001, -4.472], [-6.29, -5.05, -4.442], [-3.776, -2.517, -4.439], [-3.778, -5.044, -4.442], [-1.258, -2.517, -4.438], [-5.036, -5.036, -3.561], [-5.036, -2.518, -3.561], [-2.518, -5.036, -3.561], [-2.518, -2.518, -3.561], [-2.518, 0.0, -3.561], [0.0, 0.0, -3.561], [-5.036, -3.777, -2.67], [-5.036, -1.259, -2.67], [-2.518, -3.777, -2.67], [-2.518, -1.259, -2.67], [-5.036, -6.294, -2.67], [-2.518, -6.294, -2.67], [-3.777, -6.294, -1.78], [-3.777, -3.777, -1.78], [-6.294, -6.294, -1.78], [-6.294, -3.777, -1.78], [-1.259, -1.259, -1.78], [-3.777, -1.259, -1.78], [-3.777, -5.036, -0.89], [-3.777, -2.518, -0.89], [-6.294, -5.036, -0.89], [-1.259, -2.518, -0.89], [-1.259, 0.0, -0.89], [-3.777, 0.0, -0.89], [-2.518, -7.553, 0.0], [-2.518, -5.036, 0.0], [-5.036, -7.553, 0.0], [-5.036, -5.036, 0.0], [-5.036, -2.518, 0.0], [-2.518, -2.518, 0.0], [-2.518, -6.294, 0.89], [-2.518, -3.777, 0.89], [-5.036, -6.294, 0.89], [-5.036, -3.777, 0.89], [-5.036, -1.259, 0.89], [-2.518, -1.259, 0.89], [-3.777, -1.259, 1.78], [-6.294, -6.294, 1.78], [-1.259, -1.259, 1.78], [-3.777, -6.294, 1.78], [-3.777, -3.777, 1.78], [-1.259, -3.777, 1.78], [-6.294, -7.553, 2.67], [-6.294, -5.036, 2.67], [-3.777, -7.553, 2.67], [-3.777, -5.036, 2.67], [-3.777, -2.518, 2.67], [-1.259, -2.518, 2.67], [-2.518, -2.518, 3.561], [-5.036, -7.553, 3.561], [-5.036, -2.518, 3.561], [-2.518, -7.553, 3.561], [-2.518, -5.036, 3.561], [-5.036, -5.036, 3.561], [-5.025, -1.257, 4.451], [-5.036, -3.775, 4.445], [-5.03, -6.299, 4.45], [-2.511, -6.289, 4.45], [-2.508, -1.262, 4.452], [-2.518, -3.778, 4.458], [-1.248, -1.251, 5.338], [-3.772, -6.292, 5.333], [-6.286, -3.768, 5.34], [-6.286, -6.288, 5.333], [-3.767, -1.257, 5.338], [-3.786, -3.776, 5.339], [-3.777, -5.035, 6.224], [-6.282, -7.548, 6.218], [-6.285, -5.03, 6.222], [-1.257, 0.006, 6.224], [-1.246, -2.509, 6.227], [-3.775, -2.516, 6.227], [-2.512, -5.056, 7.084], [-2.509, -2.504, 7.087], [-5.028, -0.025, 7.107], [-5.029, -7.523, 7.117], [-5.033, -5.02, 7.149], [-5.03, -2.526, 7.149], [-2.518, -3.781, 7.913], [-2.512, -6.343, 7.956], [-2.514, -1.21, 7.952], [-5.034, -6.248, 8.04], [-5.038, -1.299, 8.041], [-5.034, -3.771, 8.09], [-3.74, -6.305, 8.907], [-3.7, -3.772, 8.914], [-6.328, -6.304, 8.919], [-1.337, -3.78, 8.909], [-3.741, -1.245, 8.913], [-1.296, -1.258, 8.924], [-3.311, -2.505, 9.7], [-3.312, -5.043, 9.708], [-1.715, -2.515, 9.72], [-1.715, -5.044, 9.726], [-3.779, -7.555, 9.758], [-6.306, -7.551, 9.767], [-2.609, -6.65, 11.334], [-2.592, -0.657, 11.429], [-2.541, -3.692, 11.447], [-5.932, -6.708, 12.572], [-0.84, -0.626, 12.598], [-5.988, -3.681, 12.738], [-3.366, -2.176, 12.729], [-3.38, -5.203, 12.782], [-4.318, -3.671, 13.858], [-1.629, -2.035, 14.006], [-4.282, -6.717, 13.973], [-6.661, -5.318, 14.018], [-4.22, -0.682, 13.971], [-4.968, -2.237, 15.378], [-2.609, -0.628, 15.439], [-2.593, -6.778, 15.399], [-4.952, -5.114, 15.339], [-2.489, -3.677, 15.16], [-3.247, -5.123, 16.672], [-5.926, -3.711, 16.706], [-3.25, -2.297, 16.723], [-0.878, -0.8, 16.658], [-5.883, -6.547, 16.671], [-4.222, -3.757, 18.114], [-1.587, -2.179, 18.154], [-4.13, -0.648, 17.855], [-4.112, -6.75, 17.964], [-6.747, -5.153, 18.176], [-2.39, -6.825, 19.415], [-5.035, -5.355, 19.388], [-2.512, -3.588, 19.468], [-4.867, -2.092, 19.4], [-2.531, -0.648, 19.411], [-3.283, -5.238, 20.589], [-5.731, -3.667, 20.68], [-3.311, -2.129, 20.868], [-0.832, -0.708, 20.794], [-5.773, -6.761, 20.89]]}, "structure_relaxed_in_r2scan": {"lattice_angstrom": [[-5.035, 0.0, 0.0], [-2.518, -7.553, 0.0], [2.099, 2.333, 34.208]], "species": ["Ta", "Ta", "Ta", "Ta", "Ta", "N", "N", "N", "N", "N", "Ta", "Ta", "Ta", "C", "C", "C", "C", "C", "C", "C", "C", "C", "C", "C", "C", "C", "C", "C", "C", "C", "C", "C", "C", "C", "C", "C", "C", "C", "C", "C", "C", "C", "C", "C", "C", "C", "C", "C", "C", "C", "C", "C", "C", "C", "C", "C", "C", "C", "C", "C", "C", "C", "C", "C", "C", "C", "C", "C", "C", "C", "C", "C", "C", "C", "C", "C", "C", "C", "C", "C", "C", "C", "C", "C", "C", "C", "C", "C", "C", "C", "C", "C", "C", "C", "C", "C", "C", "C", "C", "C", "C", "C", "C", "C", "C", "C", "C", "C", "C", "C", "C", "C", "C", "C", "C", "C", "C", "C", "C", "C", "C", "C", "C", "C", "C", "C", "C", "C", "C", "C", "C", "C", "C", "C", "C", "C", "C", "C", "C", "Ta", "Ta", "Ta", "N", "N", "N", "N", "N", "Ta", "Ta", "Ta", "Ta", "Ta", "N", "N", "N", "N", "N", "Ta", "Ta", "Ta", "Ta", "Ta", "N", "N", "N", "N", "N", "Ta", "Ta", "Ta", "Ta", "Ta", "N", "N", "N", "N", "N"], "cartesian_positions_angstrom": [[-3.647, -7.502, -12.162], [-3.529, -1.457, -12.058], [-6.102, -6.158, -12.077], [-3.739, -4.627, -12.015], [-1.24, -2.994, -11.965], [-4.471, -2.985, -10.895], [-1.958, -4.589, -10.894], [-7.04, -7.58, -10.676], [-1.807, -1.536, -10.692], [-4.342, -6.004, -10.656], [-5.071, -7.557, -9.688], [-5.009, -1.776, -9.307], [-2.511, -5.795, -9.286], [-3.726, -7.55, -8.066], [-6.364, -7.554, -8.034], [-1.244, -2.961, -7.963], [-3.763, -4.594, -7.961], [-3.767, -2.96, -7.973], [-6.287, -4.598, -7.972], [-5.044, -7.552, -7.199], [-2.531, -7.555, -7.138], [-5.03, -4.95, -7.16], [-2.511, -2.608, -7.161], [-5.034, -2.612, -7.081], [-2.516, -4.942, -7.079], [-5.039, -6.27, -6.303], [-2.514, -1.286, -6.305], [-5.038, -1.286, -6.249], [-2.526, -6.27, -6.247], [-5.032, -3.794, -6.139], [-2.512, -3.761, -6.136], [-1.26, -1.269, -5.37], [-6.296, -6.284, -5.371], [-3.773, -1.27, -5.374], [-3.784, -6.285, -5.368], [-3.776, -3.777, -5.289], [-6.292, -3.777, -5.287], [-1.265, -0.001, -4.469], [-3.771, -0.001, -4.472], [-6.293, -5.043, -4.44], [-3.774, -2.51, -4.441], [-3.777, -5.042, -4.439], [-1.261, -2.511, -4.439], [-5.036, -5.036, -3.561], [-5.036, -2.518, -3.561], [-2.518, -5.036, -3.561], [-2.518, -2.518, -3.561], [-2.518, 0.0, -3.561], [0.0, 0.0, -3.561], [-5.036, -3.777, -2.67], [-5.036, -1.259, -2.67], [-2.518, -3.777, -2.67], [-2.518, -1.259, -2.67], [-5.036, -6.294, -2.67], [-2.518, -6.294, -2.67], [-3.777, -6.294, -1.78], [-3.777, -3.777, -1.78], [-6.294, -6.294, -1.78], [-6.294, -3.777, -1.78], [-1.259, -1.259, -1.78], [-3.777, -1.259, -1.78], [-3.777, -5.036, -0.89], [-3.777, -2.518, -0.89], [-6.294, -5.036, -0.89], [-1.259, -2.518, -0.89], [-1.259, 0.0, -0.89], [-3.777, 0.0, -0.89], [-2.518, -7.553, 0.0], [-2.518, -5.036, 0.0], [-5.036, -7.553, 0.0], [-5.036, -5.036, 0.0], [-5.036, -2.518, 0.0], [-2.518, -2.518, 0.0], [-2.518, -6.294, 0.89], [-2.518, -3.777, 0.89], [-5.036, -6.294, 0.89], [-5.036, -3.777, 0.89], [-5.036, -1.259, 0.89], [-2.518, -1.259, 0.89], [-3.777, -1.259, 1.78], [-6.294, -6.294, 1.78], [-1.259, -1.259, 1.78], [-3.777, -6.294, 1.78], [-3.777, -3.777, 1.78], [-1.259, -3.777, 1.78], [-6.294, -7.553, 2.67], [-6.294, -5.036, 2.67], [-3.777, -7.553, 2.67], [-3.777, -5.036, 2.67], [-3.777, -2.518, 2.67], [-1.259, -2.518, 2.67], [-2.518, -2.518, 3.561], [-5.036, -7.553, 3.561], [-5.036, -2.518, 3.561], [-2.518, -7.553, 3.561], [-2.518, -5.036, 3.561], [-5.036, -5.036, 3.561], [-5.034, -1.256, 4.449], [-5.036, -3.776, 4.451], [-5.036, -6.297, 4.449], [-2.515, -6.29, 4.45], [-2.518, -1.263, 4.45], [-2.518, -3.776, 4.452], [-1.256, -1.254, 5.339], [-3.778, -6.297, 5.339], [-6.291, -3.776, 5.343], [-6.291, -6.295, 5.342], [-3.778, -1.256, 5.342], [-3.781, -3.776, 5.344], [-3.783, -5.036, 6.229], [-6.294, -7.552, 6.23], [-6.289, -5.034, 6.229], [-1.257, 0.001, 6.23], [-1.251, -2.515, 6.228], [-3.785, -2.516, 6.232], [-2.517, -5.044, 7.092], [-2.516, -2.504, 7.091], [-5.035, -0.027, 7.123], [-5.035, -7.526, 7.12], [-5.037, -5.015, 7.153], [-5.038, -2.534, 7.16], [-2.518, -3.774, 7.939], [-2.518, -6.333, 7.962], [-2.516, -1.217, 7.966], [-5.037, -6.246, 8.039], [-5.036, -1.302, 8.05], [-5.036, -3.776, 8.111], [-3.744, -6.302, 8.9], [-3.696, -3.778, 8.924], [-6.331, -6.308, 8.919], [-1.34, -3.777, 8.928], [-3.74, -1.252, 8.912], [-1.298, -1.244, 8.926], [-3.329, -2.506, 9.737], [-3.326, -5.053, 9.731], [-1.703, -2.502, 9.747], [-1.707, -5.056, 9.747], [-3.77, -7.537, 9.748], [-6.288, -7.562, 9.751], [-2.641, -6.673, 11.355], [-2.63, -0.793, 11.41], [-2.527, -3.747, 11.466], [-5.913, -6.808, 12.551], [-0.855, -0.709, 12.517], [-5.944, -3.748, 12.687], [-3.347, -2.252, 12.764], [-3.345, -5.233, 12.758], [-4.303, -3.747, 13.868], [-1.554, -2.119, 13.993], [-4.214, -6.729, 13.923], [-6.588, -5.374, 14.0], [-4.273, -0.769, 13.939], [-4.903, -2.331, 15.402], [-2.585, -0.677, 15.345], [-2.544, -6.814, 15.381], [-4.872, -5.193, 15.378], [-2.434, -3.759, 15.145], [-3.135, -5.168, 16.698], [-5.85, -3.793, 16.733], [-3.146, -2.352, 16.691], [-0.846, -0.887, 16.605], [-5.84, -6.616, 16.662], [-4.138, -3.794, 18.096], [-1.515, -2.22, 18.161], [-4.077, -0.722, 17.821], [-4.045, -6.797, 17.925], [-6.656, -5.228, 18.223], [-2.341, -6.906, 19.409], [-4.928, -5.426, 19.384], [-2.459, -3.6, 19.453], [-4.782, -2.106, 19.374], [-2.463, -0.659, 19.401], [-3.18, -5.255, 20.574], [-5.685, -3.706, 20.662], [-3.285, -2.16, 20.871], [-0.791, -0.777, 20.797], [-5.725, -6.784, 20.886]]}}, {"contact_face": "(100)", "contact_strains_percent": [2.4, 2.4], "area_angstrom2": 50.7, "formula": "C153N35Ta33", "electron_barrier_eV": 4.48, "hole_barrier_eV": 0.82, "interface_energy_J_per_m2": 4.04, "rough_electron_barriers_at_the_semiconductors_upper_and_lower_faces_from_the_field_in_its_middle_eV": [4.68, 4.28], "k_mesh": [4, 4, 1], "largest_force_eV_per_angstrom": 0.21, "relaxation_settled": true, "thickest_mixed_layer_angstrom": 0.0, "contact_atoms": 68, "contact_atoms_over_3.6_angstrom_from_the_semiconductors": 47, "structure_from_the_learned_potential": {"lattice_angstrom": [[5.035, 5.035, 0.0], [-5.035, 5.035, 0.0], [0.103, -3.91, 33.458]], "species": ["Ta", "N", "N", "N", "Ta", "Ta", "Ta", "N", "N", "Ta", "N", "N", "N", "Ta", "N", "N", "Ta", "Ta", "Ta", "C", "C", "C", "C", "C", "C", "C", "C", "C", "C", "C", "C", "C", "C", "C", "C", "C", "C", "C", "C", "C", "C", "C", "C", "C", "C", "C", "C", "C", "C", "C", "C", "C", "C", "C", "C", "C", "C", "C", "C", "C", "C", "C", "C", "C", "C", "C", "C", "C", "C", "C", "C", "C", "C", "C", "C", "C", "C", "C", "C", "C", "C", "C", "C", "C", "C", "C", "C", "C", "C", "C", "C", "C", "C", "C", "C", "C", "C", "C", "C", "C", "C", "C", "C", "C", "C", "C", "C", "C", "C", "C", "C", "C", "C", "C", "C", "C", "C", "C", "C", "C", "C", "C", "C", "C", "C", "C", "C", "C", "C", "C", "C", "C", "C", "C", "C", "C", "C", "C", "C", "C", "C", "C", "C", "C", "C", "C", "C", "C", "C", "C", "C", "C", "C", "C", "C", "C", "C", "C", "C", "C", "C", "C", "C", "C", "C", "C", "C", "C", "C", "C", "C", "C", "Ta", "Ta", "Ta", "Ta", "N", "N", "N", "N", "N", "N", "Ta", "Ta", "N", "Ta", "Ta", "N", "Ta", "N", "N", "Ta", "Ta", "Ta", "Ta", "Ta", "N", "N", "N", "N", "N", "Ta", "Ta", "Ta", "Ta", "Ta", "N", "N", "N", "N", "N", "Ta", "Ta", "Ta", "Ta", "Ta", "N", "N", "N", "N", "N"], "cartesian_positions_angstrom": [[-2.47, 4.364, -12.423], [-3.526, 6.236, -12.293], [0.543, 8.262, -12.212], [-1.416, 2.299, -12.314], [0.818, 3.269, -12.372], [1.704, 6.136, -12.338], [4.477, 5.244, -12.327], [-0.353, 5.201, -12.218], [2.687, 4.166, -12.193], [-1.498, 7.176, -12.16], [-2.366, 4.102, -10.358], [0.391, 3.207, -10.343], [-0.206, 0.445, -10.222], [-1.518, 2.06, -10.189], [1.534, 6.458, -10.205], [-1.53, 6.81, -10.126], [0.878, 8.628, -9.928], [-0.11, 5.161, -9.816], [1.516, 1.628, -9.755], [-1.258, 2.894, -8.012], [1.214, 4.546, -7.998], [-1.205, 4.586, -7.972], [1.292, 2.879, -7.952], [-3.779, 4.683, -7.945], [1.251, 8.044, -7.943], [3.781, 4.479, -7.801], [-1.251, 8.124, -7.783], [2.481, 4.943, -7.196], [-2.484, 4.947, -7.167], [-2.515, 2.613, -7.165], [-0.003, 2.589, -7.142], [0.011, 10.006, -7.118], [0.009, 4.909, -7.11], [0.018, 7.652, -7.122], [2.522, 2.595, -7.104], [2.5, 6.29, -6.345], [0.009, 6.288, -6.317], [-2.496, 6.284, -6.312], [-0.012, 1.264, -6.313], [-2.509, 3.772, -6.155], [-0.003, 3.75, -6.133], [2.485, 3.782, -6.125], [0.025, 8.824, -6.106], [3.769, 6.292, -5.397], [1.256, 6.29, -5.397], [-1.25, 6.288, -5.387], [-3.775, 6.292, -5.393], [3.771, 3.782, -5.286], [-3.764, 3.78, -5.282], [-1.262, 3.77, -5.298], [1.25, 3.77, -5.281], [-1.266, 2.506, -4.451], [3.771, 5.045, -4.446], [1.265, 7.538, -4.451], [-1.259, 7.543, -4.45], [1.254, 5.046, -4.448], [-1.256, 5.038, -4.448], [1.259, 2.501, -4.445], [-3.768, 5.05, -4.445], [0.0, 0.0, -3.561], [0.0, 2.518, -3.561], [-2.518, 2.518, -3.561], [-2.518, 5.036, -3.561], [2.518, 2.518, -3.561], [2.518, 5.036, -3.561], [0.0, 5.036, -3.561], [0.0, 7.553, -3.561], [0.0, 1.259, -2.67], [0.0, 3.777, -2.67], [-2.518, 3.777, -2.67], [-2.518, 6.294, -2.67], [2.518, 3.777, -2.67], [2.518, 6.294, -2.67], [0.0, 6.294, -2.67], [0.0, 8.812, -2.67], [-3.777, 3.777, -1.78], [1.259, 1.259, -1.78], [-1.259, 1.259, -1.78], [-1.259, 3.777, -1.78], [-1.259, 6.294, -1.78], [3.777, 3.777, -1.78], [1.259, 3.777, -1.78], [1.259, 6.294, -1.78], [-3.777, 5.036, -0.89], [1.259, 2.518, -0.89], [-1.259, 2.518, -0.89], [-1.259, 5.036, -0.89], [-1.259, 7.553, -0.89], [3.777, 5.036, -0.89], [1.259, 5.036, -0.89], [1.259, 7.553, -0.89], [-2.518, 2.518, 0.0], [-2.518, 5.036, 0.0], [0.0, 0.0, 0.0], [0.0, 2.518, 0.0], [0.0, 5.036, 0.0], [0.0, 7.553, 0.0], [2.518, 2.518, 0.0], [2.518, 5.036, 0.0], [-2.518, 3.777, 0.89], [-2.518, 6.294, 0.89], [0.0, 1.259, 0.89], [0.0, 3.777, 0.89], [0.0, 6.294, 0.89], [0.0, 8.812, 0.89], [2.518, 3.777, 0.89], [2.518, 6.294, 0.89], [-1.259, 1.259, 1.78], [-1.259, 3.777, 1.78], [-3.777, 3.777, 1.78], [1.259, 1.259, 1.78], [1.259, 3.777, 1.78], [1.259, 6.294, 1.78], [-1.259, 6.294, 1.78], [3.777, 3.777, 1.78], [-1.259, 2.518, 2.67], [-1.259, 5.036, 2.67], [-3.777, 5.036, 2.67], [1.259, 2.518, 2.67], [1.259, 5.036, 2.67], [1.259, 7.553, 2.67], [-1.259, 7.553, 2.67], [3.777, 5.036, 2.67], [0.0, 0.0, 3.561], [0.0, 2.518, 3.561], [-2.518, 2.518, 3.561], [-2.518, 5.036, 3.561], [2.518, 2.518, 3.561], [2.518, 5.036, 3.561], [0.0, 5.036, 3.561], [0.0, 7.553, 3.561], [0.019, 3.776, 4.447], [0.002, 6.293, 4.44], [0.011, 1.26, 4.458], [0.012, 8.812, 4.456], [-2.537, 6.288, 4.449], [2.506, 3.776, 4.452], [-2.53, 3.782, 4.448], [2.514, 6.298, 4.448], [-1.253, 3.774, 5.28], [-1.265, 6.286, 5.289], [-1.262, 8.806, 5.292], [-1.26, 1.258, 5.298], [-3.776, 3.784, 5.396], [1.257, 6.307, 5.373], [1.263, 3.762, 5.395], [-3.779, 6.288, 5.41], [-1.24, 5.024, 6.132], [-1.264, 2.537, 6.136], [-1.27, 7.535, 6.138], [3.773, 5.03, 6.144], [1.25, 7.565, 6.309], [1.267, 5.041, 6.289], [1.26, 2.5, 6.339], [-3.773, 5.035, 6.337], [-0.069, 5.031, 7.108], [-2.438, 2.54, 7.118], [-2.405, 5.019, 7.125], [-0.104, 7.552, 7.109], [2.592, 5.024, 7.131], [-0.092, 2.52, 7.15], [-2.436, 7.523, 7.17], [4.946, 5.028, 7.18], [2.969, 6.301, 7.891], [-0.525, 1.274, 7.901], [-0.385, 6.291, 7.933], [2.933, 3.759, 7.939], [-0.497, 8.786, 7.933], [-0.362, 3.798, 7.98], [-2.076, 6.244, 7.973], [-2.057, 3.794, 8.001], [0.314, 6.301, 9.31], [2.389, 7.029, 9.752], [-2.544, 5.268, 9.904], [-1.154, 8.537, 9.93], [0.686, 4.027, 10.02], [1.814, 2.404, 10.351], [0.824, 9.261, 10.381], [2.746, 5.169, 10.414], [-0.656, 6.445, 10.385], [-1.312, 3.564, 10.486], [-0.253, 1.332, 12.366], [1.617, 2.326, 12.441], [-4.345, 4.441, 12.442], [-2.355, 5.354, 12.357], [-1.254, 3.22, 12.501], [-0.379, 6.356, 12.488], [0.726, 4.422, 12.273], [2.86, 5.437, 12.491], [-1.298, 8.394, 12.454], [1.679, 7.351, 12.437], [-0.381, 1.248, 14.625], [-1.253, 8.236, 14.655], [-2.172, 5.52, 14.588], [1.936, 7.26, 14.615], [0.606, 4.344, 14.5], [-0.074, 6.376, 14.682], [-1.3, 3.394, 14.717], [2.66, 5.142, 14.637], [1.638, 2.365, 14.674], [-4.212, 4.306, 14.602], [2.805, 5.511, 16.759], [1.888, 2.272, 16.813], [-4.454, 4.378, 16.724], [-0.442, 6.42, 16.775], [-1.355, 3.2, 16.866], [-2.37, 5.186, 16.784], [1.564, 7.424, 16.797], [0.707, 4.377, 16.788], [-0.137, 1.39, 16.837], [-1.36, 8.506, 16.858], [0.734, 4.488, 19.058], [-0.46, 1.41, 19.01], [-1.393, 8.2, 19.017], [-2.282, 5.496, 18.988], [1.913, 7.332, 18.976], [-4.349, 4.359, 18.925], [-0.168, 6.419, 18.944], [-1.225, 3.528, 19.019], [2.772, 5.216, 18.867], [1.532, 2.425, 18.955]]}, "structure_relaxed_in_r2scan": {"lattice_angstrom": [[5.035, 5.035, 0.0], [-5.035, 5.035, 0.0], [0.417, -3.818, 33.485]], "species": ["Ta", "N", "N", "N", "Ta", "Ta", "Ta", "N", "N", "Ta", "N", "N", "N", "Ta", "N", "N", "Ta", "Ta", "Ta", "C", "C", "C", "C", "C", "C", "C", "C", "C", "C", "C", "C", "C", "C", "C", "C", "C", "C", "C", "C", "C", "C", "C", "C", "C", "C", "C", "C", "C", "C", "C", "C", "C", "C", "C", "C", "C", "C", "C", "C", "C", "C", "C", "C", "C", "C", "C", "C", "C", "C", "C", "C", "C", "C", "C", "C", "C", "C", "C", "C", "C", "C", "C", "C", "C", "C", "C", "C", "C", "C", "C", "C", "C", "C", "C", "C", "C", "C", "C", "C", "C", "C", "C", "C", "C", "C", "C", "C", "C", "C", "C", "C", "C", "C", "C", "C", "C", "C", "C", "C", "C", "C", "C", "C", "C", "C", "C", "C", "C", "C", "C", "C", "C", "C", "C", "C", "C", "C", "C", "C", "C", "C", "C", "C", "C", "C", "C", "C", "C", "C", "C", "C", "C", "C", "C", "C", "C", "C", "C", "C", "C", "C", "C", "C", "C", "C", "C", "C", "C", "C", "C", "C", "C", "Ta", "Ta", "Ta", "Ta", "N", "N", "N", "N", "N", "N", "Ta", "Ta", "N", "Ta", "Ta", "N", "Ta", "N", "N", "Ta", "Ta", "Ta", "Ta", "Ta", "N", "N", "N", "N", "N", "Ta", "Ta", "Ta", "Ta", "Ta", "N", "N", "N", "N", "N", "Ta", "Ta", "Ta", "Ta", "Ta", "N", "N", "N", "N", "N"], "cartesian_positions_angstrom": [[-2.522, 4.289, -12.45], [-3.562, 6.181, -12.339], [0.517, 8.19, -12.255], [-1.433, 2.276, -12.306], [0.793, 3.193, -12.415], [1.66, 6.127, -12.314], [4.346, 5.185, -12.334], [-0.351, 5.083, -12.254], [2.644, 4.035, -12.303], [-1.522, 6.947, -12.196], [-2.45, 4.024, -10.347], [0.403, 3.1, -10.388], [-0.185, 0.375, -10.276], [-1.542, 1.99, -10.243], [1.457, 6.408, -10.22], [-1.563, 6.719, -10.222], [0.808, 8.535, -9.922], [-0.106, 5.03, -9.794], [1.509, 1.48, -9.676], [-1.254, 2.867, -8.025], [1.201, 4.539, -8.022], [-1.218, 4.626, -7.97], [1.26, 2.844, -7.948], [-3.784, 4.798, -7.982], [1.25, 7.974, -7.958], [3.776, 4.471, -7.802], [-1.248, 8.119, -7.802], [2.472, 4.946, -7.205], [-2.497, 4.965, -7.168], [-2.518, 2.614, -7.18], [-0.013, 2.574, -7.135], [0.01, 10.009, -7.121], [0.002, 4.906, -7.106], [0.025, 7.654, -7.129], [2.515, 2.594, -7.12], [2.498, 6.292, -6.353], [0.005, 6.281, -6.318], [-2.493, 6.292, -6.317], [-0.011, 1.258, -6.307], [-2.513, 3.782, -6.171], [-0.006, 3.748, -6.136], [2.485, 3.781, -6.139], [0.035, 8.828, -6.115], [3.766, 6.292, -5.404], [1.256, 6.294, -5.402], [-1.253, 6.293, -5.386], [-3.768, 6.294, -5.39], [3.775, 3.788, -5.294], [-3.759, 3.783, -5.287], [-1.262, 3.767, -5.302], [1.248, 3.771, -5.284], [-1.268, 2.504, -4.454], [3.772, 5.05, -4.452], [1.266, 7.544, -4.452], [-1.258, 7.549, -4.451], [1.257, 5.044, -4.45], [-1.258, 5.037, -4.453], [1.26, 2.506, -4.445], [-3.77, 5.048, -4.447], [0.0, 0.0, -3.561], [0.0, 2.518, -3.561], [-2.518, 2.518, -3.561], [-2.518, 5.036, -3.561], [2.518, 2.518, -3.561], [2.518, 5.036, -3.561], [0.0, 5.036, -3.561], [0.0, 7.553, -3.561], [0.0, 1.259, -2.67], [0.0, 3.777, -2.67], [-2.518, 3.777, -2.67], [-2.518, 6.294, -2.67], [2.518, 3.777, -2.67], [2.518, 6.294, -2.67], [0.0, 6.294, -2.67], [0.0, 8.812, -2.67], [-3.777, 3.777, -1.78], [1.259, 1.259, -1.78], [-1.259, 1.259, -1.78], [-1.259, 3.777, -1.78], [-1.259, 6.294, -1.78], [3.777, 3.777, -1.78], [1.259, 3.777, -1.78], [1.259, 6.294, -1.78], [-3.777, 5.036, -0.89], [1.259, 2.518, -0.89], [-1.259, 2.518, -0.89], [-1.259, 5.036, -0.89], [-1.259, 7.553, -0.89], [3.777, 5.036, -0.89], [1.259, 5.036, -0.89], [1.259, 7.553, -0.89], [-2.518, 2.518, 0.0], [-2.518, 5.036, 0.0], [0.0, 0.0, 0.0], [0.0, 2.518, 0.0], [0.0, 5.036, 0.0], [0.0, 7.553, 0.0], [2.518, 2.518, 0.0], [2.518, 5.036, 0.0], [-2.518, 3.777, 0.89], [-2.518, 6.294, 0.89], [0.0, 1.259, 0.89], [0.0, 3.777, 0.89], [0.0, 6.294, 0.89], [0.0, 8.812, 0.89], [2.518, 3.777, 0.89], [2.518, 6.294, 0.89], [-1.259, 1.259, 1.78], [-1.259, 3.777, 1.78], [-3.777, 3.777, 1.78], [1.259, 1.259, 1.78], [1.259, 3.777, 1.78], [1.259, 6.294, 1.78], [-1.259, 6.294, 1.78], [3.777, 3.777, 1.78], [-1.259, 2.518, 2.67], [-1.259, 5.036, 2.67], [-3.777, 5.036, 2.67], [1.259, 2.518, 2.67], [1.259, 5.036, 2.67], [1.259, 7.553, 2.67], [-1.259, 7.553, 2.67], [3.777, 5.036, 2.67], [0.0, 0.0, 3.561], [0.0, 2.518, 3.561], [-2.518, 2.518, 3.561], [-2.518, 5.036, 3.561], [2.518, 2.518, 3.561], [2.518, 5.036, 3.561], [0.0, 5.036, 3.561], [0.0, 7.553, 3.561], [0.013, 3.773, 4.442], [0.012, 6.299, 4.447], [0.006, 1.256, 4.457], [0.007, 8.812, 4.453], [-2.527, 6.294, 4.453], [2.511, 3.771, 4.452], [-2.526, 3.782, 4.449], [2.511, 6.296, 4.45], [-1.252, 3.783, 5.28], [-1.258, 6.297, 5.29], [-1.26, 8.803, 5.304], [-1.26, 1.259, 5.305], [-3.782, 3.788, 5.396], [1.264, 6.298, 5.381], [1.261, 3.763, 5.386], [-3.783, 6.292, 5.403], [-1.235, 5.037, 6.123], [-1.251, 2.547, 6.142], [-1.267, 7.544, 6.162], [3.774, 5.016, 6.158], [1.262, 7.574, 6.303], [1.266, 5.028, 6.285], [1.251, 2.493, 6.338], [-3.771, 5.045, 6.346], [-0.053, 5.038, 7.087], [-2.437, 2.54, 7.111], [-2.387, 5.03, 7.118], [-0.078, 7.56, 7.119], [2.58, 5.011, 7.117], [-0.102, 2.532, 7.155], [-2.448, 7.522, 7.18], [4.923, 5.041, 7.208], [2.939, 6.288, 7.827], [-0.561, 1.301, 7.994], [-0.31, 6.282, 7.932], [2.787, 3.751, 7.996], [-0.402, 8.795, 7.96], [-0.32, 3.816, 7.957], [-2.041, 6.245, 7.984], [-2.047, 3.817, 8.006], [0.459, 6.296, 9.311], [2.7, 6.888, 9.754], [-2.313, 5.151, 9.862], [-0.931, 8.409, 9.913], [0.993, 3.916, 9.857], [1.986, 2.29, 10.391], [0.968, 9.275, 10.434], [2.971, 5.068, 10.434], [-0.526, 6.416, 10.396], [-1.079, 3.502, 10.461], [-0.064, 1.215, 12.418], [1.806, 2.334, 12.419], [-4.103, 4.336, 12.417], [-2.215, 5.265, 12.385], [-0.971, 3.165, 12.461], [-0.286, 6.249, 12.512], [0.92, 4.413, 12.138], [2.953, 5.354, 12.524], [-1.101, 8.32, 12.486], [1.894, 7.276, 12.44], [-0.279, 1.213, 14.648], [-1.096, 8.098, 14.718], [-1.983, 5.447, 14.589], [2.12, 7.138, 14.613], [0.804, 4.127, 14.402], [0.123, 6.211, 14.68], [-1.181, 3.358, 14.719], [2.829, 5.015, 14.658], [1.782, 2.174, 14.69], [-4.122, 4.245, 14.618], [2.947, 5.455, 16.724], [2.112, 2.246, 16.825], [-4.279, 4.261, 16.731], [-0.243, 6.338, 16.794], [-1.18, 3.105, 16.922], [-2.178, 5.126, 16.744], [1.742, 7.324, 16.771], [0.898, 4.27, 16.785], [0.042, 1.285, 16.836], [-1.165, 8.463, 16.924], [1.055, 4.321, 19.06], [-0.268, 1.309, 19.018], [-1.166, 8.12, 19.11], [-2.047, 5.457, 18.926], [2.113, 7.328, 18.937], [-4.108, 4.275, 18.926], [0.098, 6.285, 18.982], [-0.988, 3.471, 19.057], [2.994, 5.161, 18.852], [1.751, 2.26, 18.956]]}}], "notes_on_the_results": {"notes": ["at this strain the contact's ideal crystal is unstable, and distorts in the cell as it does in the bulk; the interface energy is rough, since a thin film needn't distort just as that bulk does, and each 0.03 eV an atom between them is worth about 0.3 J/m², or 9% of the interface energy", "the search could add or remove atoms at the chemical potentials given, as if from a reservoir, and the interface energy includes what that gained; had the two crystals been their only source, with pure elements left over, the same cells would give 3.92 J/m², or less if those elements reacted in turn"]}, "run_times": ["structure search with the learned potential PET-MAD, 3 runs (153 to 221 atoms): 702 to 789 s each on 16 vCPUs (Intel Xeon).", "r²SCAN relaxation in our DFT code, 2 runs (177 to 221 atoms): 375 to 514 s each on 16 vCPUs (AMD EPYC).", "r²SCAN single point in our DFT code (177 atoms): 303 s on 16 vCPUs (AMD EPYC).", "r²SCAN single point in our DFT code (221 atoms): 146 s on 16 vCPUs (AMD EPYC).", "r²SCAN single points of the bulk references in our DFT code (2 atoms): 4 s on 16 vCPUs (AMD EPYC).", "relaxation of the strained bulk contact with the learned potential PET-MAD, 2 runs (2 atoms): 19 to 20 s each on 4 vCPUs (AMD EPYC).", "relaxations of a shaken bulk supercell with the learned potential PET-MAD, 2 runs (40 atoms): 50 to 57 s each on 16 vCPUs (AMD EPYC).", "r²SCAN relaxation of a bulk supercell of the contact in our DFT code, 2 runs (40 atoms): 186 to 273 s each on 16 vCPUs (Intel Xeon).", "r²SCAN single point of a bulk supercell of the contact in our DFT code, 4 runs (40 atoms): 43 to 138 s each on 16 vCPUs (AMD EPYC, Intel Xeon)."]}